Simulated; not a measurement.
{"compound": "FeTi2(OiPr)9Cl", "formula": "C27H63ClFeO9Ti2", "g_per_mol": 718.8, "ligands_with_charges_guessed_from_their_bond_lengths": {"OiPr": "CC(C)[O-], bound 4 by 1 O, 3 by 1 O to 2 metal atoms, 2 by 1 O to 3 metal atoms", "Cl": "[Cl-], bound by 1 Cl"}, "crystal": "The start is a measured structure (at 173 K, Nunes et al., 2002, doi:10.1039/b111517k; COD 7050816). Some of its sites were disordered, and only one of each was kept. As it's used here, it's in P-1 and is made of molecules, with 2 C27H63ClFeO9Ti2 in a primitive cell.", "method": "Plane-wave PAW DFT in VASP 6.6.1, at 520 eV, without spin–orbit coupling. rev-vdW-DF2 relaxed the crystal, with its cell and in its starting symmetry unless a mode at Γ proved clearly unstable, and the free molecule. r²SCAN-D4, r²SCAN+rVV10 and, in all but the dearest crystals, PBE0-D4 are single points on those structures. The compound is taken to stay this crystal and to evaporate whole: melting, other crystal forms, the loss of a ligand and decomposition weren't calculated, so a value doesn't show that it can be sublimed. Each molecule is in a cube that keeps it over 9 Å from its images, with a dipole correction. The crystal's k-mesh is 2×2×1 for its energies, in a primitive cell of 9.7×10.1×21.5 Å, and repeats over at least 10.5 Å for its relaxation. PBE0's exact exchange is cut off at 7 Å in both phases. No larger or smaller molecule was tried in the vapour. Its vibrations weren't calculated, so it has no vapour pressure, and the crystal's stability is untested.", "known_errors": ["In a check against measurements, rev-vdW-DF2 met our marks for enthalpies and temperatures, but missed our mark for changes between like compounds. They're mostly halides, carbonyls, cyclopentadienyls and β-diketonates, with no amide or alkoxide. Some vibrations, single points and gases' shapes were redone after its first scores.", "On 69 measured crystals the enthalpy's mean error was 13% in rev-vdW-DF2, 13% in r²SCAN-D4, 19% in r²SCAN+rVV10 and 11% in PBE0-D4, with biases of +8%, +3%, +17% and +3%. Part of that is the measurements', as two of one compound differ by 13% on average, in the 39 that have several. In rev-vdW-DF2 the change between 92 like pairs was off by 14 kJ/mol (81% of its mean size), with the right sign in 40 of the 53 changes of 10 kJ/mol or more.", "On 29, the kelvins at which a measured pressure is reached were off by 8%, 12%, 8% and 12%, in that order of methods, and the pressures by a mean 1.0, 1.6, 1.0 and 1.7 powers of ten. For the 16 metal-organics, hypothetical packings included, log10 of the calculated pressure over the measured one averaged +1.2, +1.9, +0.1 and +2.4, and 9 M(acac)3's entropies of sublimation were 12 to 20% too high, which r²SCAN+rVV10's high enthalpies offset.", "Hypothetical packings were off by 24% in 25 enthalpies and 15% in 6 temperatures, in rev-vdW-DF2. The worst temperature, ZrBr4's, was off by -44%.", "A second DFT program, our DFT code, repeated 44 early crystals' static energies on the same structures. It differed by a mean 1.5% in r²SCAN+rVV10, but was always lower in rev-vdW-DF2: by 4 to 7% for compounds with carbon, and by up to 18% for halides.", "In small crystals, 680 eV (six tested) or finer grids (five) moved the static energies by 0.6% at most. Another 3 Å on the least vacuum and the mesh's least repeat (eleven) moved them by up to 0.3%, or 2% in SbI3. A larger cell for the vibrations moved six crystals' entropies by up to 1.6%, and their lowest optical modes by up to 7%, but in 39 whose first cell had forces of over 0.04 eV/Å it moved the entropy by up to 6%, and in 17 of those a low mode by 10 to 58%. ", "For a random 30 early molecules of over 35 atoms, a longer search of the gas's shapes, from another seed, gained at most 0.6 kJ/mol (0.3% of the static energy). "], "spin": {"net_unpaired_electrons": "4", "about": "The lowest that was found in r²SCAN, for the molecule in its starting shape. It's held in both phases, with the crystal's molecules parallel. The others may differ in a metal's own spin, and so needn't be a ladder of couplings.", "others_in_kJ_per_mol_above_it": {"2": 111, "0": 212, "6": 244, "8": 677, "10": 1169}}, "sublimation": [{"change": "FeTi2(OiPr)9Cl, crystal → FeTi2(OiPr)9Cl, gas", "static_energy_kJ_per_mol": {"rev-vdW-DF2": 172.2, "r²SCAN-D4": 148.5, "r²SCAN+rVV10": 178.0, "PBE0-D4": 142.6, "range": "35.4 kJ/mol, 22% of their mean size"}, "enthalpy_at_298_K_kJ_per_mol_guessed_as_2RT_less": {"rev-vdW-DF2": 167.3, "r²SCAN-D4": 143.5, "r²SCAN+rVV10": 173.0, "PBE0-D4": 137.7, "range": "35.3 kJ/mol, 23% of their mean size"}}], "parts_of_the_first_static_energy_kJ_per_mol": {"parting_the_rigid_molecules_in_rev-vdW-DF2": 180.2, "their_relaxing_in_the_gas_in_rev-vdW-DF2": -8.0, "the_D4_term_of_r²SCAN-D4": 104.6, "the_D4_term_of_PBE0-D4": 160.3}, "in_rev-vdW-DF2": {"mean_bonds_Å": {"measured": {"Fe–Cl": 2.249, "Ti–O": 1.977, "Fe–O": 2.119, "Fe to Ti (bridged, and perhaps no bond)": 3.01, "Ti to Ti (bridged, and perhaps no bond)": 3.083}, "relaxed_crystal": {"Fe–Cl": 2.231, "Ti–O": 1.994, "Fe–O": 2.112, "Fe to Ti (bridged, and perhaps no bond)": 2.995, "Ti to Ti (bridged, and perhaps no bond)": 3.076}, "gas": {"Fe–Cl": 2.201, "Ti–O": 1.994, "Fe–O": 2.12, "Fe to Ti (bridged, and perhaps no bond)": 2.985, "Ti to Ti (bridged, and perhaps no bond)": 3.075}}, "crystal": {"density_g_per_cm3": 1.306, "short_contacts_between_molecules_Å": {"H···H": 2.16, "C···H": 2.82, "C···C": 3.45}, "space_group": "P-1", "hall_symbol": "-P 1", "cell_Å_and_degrees": [9.719, 10.058, 21.536, 82.639, 82.775, 61.433], "fractional_sites": "Fe 0.7978 0.8639 0.2346; Ti 0.6528 0.7022 0.1821; Ti 0.7116 0.6544 0.3222; Cl 0.8973 0.0256 0.2218; O 0.4606 0.7905 0.1535; O 0.7520 0.5586 0.1257; O 0.8565 0.4780 0.3584; O 0.5680 0.7156 0.3893; O 0.7186 0.8590 0.1503; O 0.8159 0.7804 0.3274; O 0.6139 0.5821 0.2632; O 0.8528 0.6305 0.2313; O 0.5882 0.8407 0.2616; C 0.3095 0.7552 0.0824; C 0.2445 0.0161 0.1108; C 0.8512 0.3366 0.0684; C 0.7494 0.6008 0.0131; C 0.9622 0.2085 0.3845; C 0.0305 0.3682 0.4426; C 0.3859 0.6868 0.4693; C 0.5494 0.8062 0.4900; C 0.8472 0.9344 0.0608; C 0.5847 0.1235 0.1094; C 0.8338 0.9395 0.3974; C 0.0763 0.7116 0.3566; C 0.4967 0.4490 0.2221; C 0.5510 0.4100 0.3356; C 0.0312 0.3612 0.2169; C 0.0905 0.5664 0.1619; C 0.3080 0.9277 0.2913; C 0.4447 0.0752 0.3138; C 0.3073 0.8488 0.1333; C 0.7328 0.5041 0.0713; C 0.9907 0.3460 0.3797; C 0.5436 0.6869 0.4549; C 0.6895 0.9590 0.0939; C 0.9017 0.7787 0.3773; C 0.6072 0.4406 0.2685; C 0.0151 0.5183 0.2208; C 0.4363 0.9730 0.2696; H 0.3532 0.6352 0.0996; H 0.3852 0.7629 0.0409; H 0.1896 0.7984 0.0681; H 0.2418 0.0819 0.1484; H 0.1238 0.0627 0.0971; H 0.3188 0.0302 0.0700; H 0.8397 0.2704 0.1118; H 0.9718 0.3219 0.0625; H 0.8324 0.2903 0.0284; H 0.6605 0.7206 0.0161; H 0.8667 0.5943 0.0089; H 0.7349 0.5605 0.9703; H 0.9301 0.1939 0.3396; H 0.8667 0.2215 0.4206; H 0.0692 0.1044 0.3977; H 0.0572 0.4637 0.4388; H 0.1341 0.2646 0.4589; H 0.9311 0.3902 0.4779; H 0.3809 0.6017 0.4436; H 0.2898 0.7997 0.4554; H 0.3670 0.6612 0.5199; H 0.6615 0.8089 0.4785; H 0.5361 0.7814 0.5412; H 0.4531 0.9195 0.4771; H 0.9191 0.8152 0.0498; H 0.9104 0.9624 0.0916; H 0.8309 0.0072 0.0167; H 0.4706 0.1390 0.1323; H 0.5625 0.2006 0.0663; H 0.6425 0.1558 0.1411; H 0.7078 0.9851 0.4119; H 0.8947 0.9410 0.4370; H 0.8480 0.0137 0.3577; H 0.1234 0.5941 0.3438; H 0.1429 0.7102 0.3947; H 0.0951 0.7803 0.3156; H 0.5388 0.4664 0.1734; H 0.3779 0.5436 0.2316; H 0.4893 0.3421 0.2267; H 0.6263 0.4103 0.3696; H 0.5541 0.2981 0.3411; H 0.4293 0.4979 0.3463; H 0.1564 0.2760 0.2170; H 0.9671 0.3310 0.2571; H 0.9851 0.3565 0.1737; H 0.0830 0.6779 0.1658; H 0.0307 0.5736 0.1205; H 0.2155 0.4822 0.1553; H 0.3190 0.8384 0.2634; H 0.3167 0.8838 0.3409; H 0.1913 0.0263 0.2855; H 0.5407 0.1031 0.2973; H 0.4658 0.0183 0.3615; H 0.3333 0.1822 0.3157; H 0.2306 0.8392 0.1744; H 0.6126 0.5160 0.0755; H 0.0902 0.3289 0.3445; H 0.6398 0.5733 0.4691; H 0.6276 0.9270 0.0636; H 0.8848 0.7052 0.4172; H 0.7265 0.3479 0.2571; H 0.0743 0.5162 0.2620; H 0.4133 0.0338 0.2223"}, "gas": {"FeTi2(OiPr)9Cl": {"search": "The learned potential OrbMol-v2 relaxed 40 shaken starts, with any groups turned, and no other isomer tried. DFT relaxed the shape that it has in the crystal's start, and the potential's lowest. The second ended lower, by 1.2 kJ/mol.", "ligand_atoms_at_bonding_distance": "Fe has 1 Cl and 4 O; Ti has 6 O (×2)", "dipole_D_in_r²SCAN": 6.34, "structure_Å": "Fe -0.377 -0.537 1.980; Ti 0.203 1.595 -0.022; Ti -0.074 -1.345 -0.879; Cl -0.798 -1.115 4.062; O -0.964 2.922 -0.400; O 1.739 2.567 -0.179; O 1.331 -2.296 -1.510; O -1.363 -2.118 -1.908; O -0.102 1.520 1.927; O -0.362 -2.268 0.837; O 0.202 0.507 -1.803; O 1.173 -0.180 0.501; O -1.297 0.023 0.111; C -2.052 4.304 -2.049; C -1.738 5.090 0.329; C 3.453 3.876 -1.248; C 2.471 4.540 0.986; C 3.067 -2.741 -3.127; C 2.093 -4.577 -1.692; C -2.569 -2.577 -3.939; C -2.075 -4.394 -2.253; C 0.472 2.468 4.076; C -1.919 2.475 3.233; C -1.646 -4.072 1.815; C 0.873 -3.949 2.077; C 0.704 2.223 -3.442; C 0.562 -0.188 -4.097; C 3.507 -0.109 -0.245; C 2.905 0.143 2.190; C -3.130 0.580 -1.419; C -3.497 -0.899 0.599; C -1.983 3.889 -0.581; C 2.204 3.895 -0.371; C 2.470 -3.099 -1.768; C -1.579 -3.106 -2.904; C -0.443 2.561 2.859; C -0.323 -3.665 1.175; C 0.959 0.788 -2.994; C 2.534 -0.506 0.861; C -2.721 0.275 0.018; H -2.229 3.435 -2.697; H -1.107 4.781 -2.354; H -2.872 5.023 -2.201; H -1.731 4.792 1.387; H -2.531 5.841 0.188; H -0.770 5.557 0.088; H 3.255 3.367 -2.202; H 4.271 3.346 -0.735; H 3.787 4.903 -1.464; H 1.556 4.559 1.596; H 3.241 3.970 1.530; H 2.827 5.575 0.859; H 3.301 -1.668 -3.188; H 2.360 -2.990 -3.934; H 3.996 -3.308 -3.292; H 1.699 -4.833 -0.699; H 2.977 -5.204 -1.885; H 1.326 -4.813 -2.448; H -2.214 -1.632 -4.373; H -3.550 -2.400 -3.470; H -2.700 -3.307 -4.753; H -1.340 -4.776 -1.530; H -2.248 -5.169 -3.015; H -3.022 -4.208 -1.721; H 0.327 1.504 4.587; H 0.248 3.281 4.784; H 1.526 2.551 3.773; H -2.554 2.568 2.338; H -2.187 3.283 3.932; H -2.130 1.508 3.716; H -2.483 -3.867 1.132; H -1.642 -5.149 2.047; H -1.804 -3.510 2.748; H 1.814 -3.662 1.580; H 0.925 -5.023 2.320; H 0.784 -3.380 3.015; H -0.350 2.343 -3.738; H 1.338 2.467 -4.311; H 0.922 2.940 -2.640; H 0.705 -1.229 -3.780; H 1.171 -0.012 -4.998; H -0.498 -0.041 -4.358; H 4.513 -0.495 -0.013; H 3.190 -0.522 -1.211; H 3.557 0.984 -0.333; H 2.218 -0.169 2.991; H 2.867 1.239 2.099; H 3.927 -0.154 2.476; H -2.490 1.362 -1.848; H -3.038 -0.321 -2.041; H -4.177 0.923 -1.441; H -3.195 -1.096 1.639; H -3.318 -1.804 0.000; H -4.576 -0.674 0.587; H -2.946 3.414 -0.298; H 1.402 4.466 -0.888; H 3.219 -2.881 -0.980; H -0.604 -3.304 -3.400; H -0.257 3.525 2.348; H -0.200 -4.222 0.227; H 2.037 0.666 -2.761; H 2.554 -1.607 0.985; H -2.903 1.170 0.645"}}}, "run_times": ["r²SCAN single point on a molecule, to choose its spin, in VASP, 6 runs (103 atoms): 152 to 1,000 s each on 32 vCPUs (AMD EPYC, Intel Xeon).", "rev-vdW-DF2 relaxation of a crystal and its cell in VASP, 2 runs (206 atoms): 3,096 to 10,926 s each on 32 vCPUs (AMD EPYC, Intel Xeon).", "single points on a crystal, up to r²SCAN+rVV10, in VASP (206 atoms): 2,904 s on 32 vCPUs (Intel Xeon).", "single points on a crystal, up to PBE0, in VASP (206 atoms): 21,637 s on 32 vCPUs (Intel Xeon).", "rev-vdW-DF2 single point on a molecule in its crystal's shape, in VASP (103 atoms): 843 s on 32 vCPUs (AMD EPYC).", "a search of a molecule's shapes, with the learned potential OrbMol-v2 (103 atoms): 550 s on 8 vCPUs (AMD EPYC).", "rev-vdW-DF2 relaxation of a molecule in VASP, 2 runs (103 atoms): 3,880 to 9,709 s each on 32 vCPUs (AMD EPYC, Intel Xeon).", "single points on a molecule, up to r²SCAN+rVV10, in VASP (103 atoms): 2,603 s on 32 vCPUs (Intel Xeon).", "single points on a molecule, up to PBE0, in VASP (103 atoms): 2,941 s on 32 vCPUs (Intel Xeon)."]}